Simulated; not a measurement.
{"material": "amorphous SiO₂/largely crystalline HfO₂ with an oxide layer of 75% La and 25% Li", "family": "dipole layers between amorphous silica and largely crystalline hafnia", "design": {"dopant": "La", "codopant": "Li", "share": 25}, "added_cations_1e14_per_cm2": {"La": 5.44, "Li": 1.81}, "method": "Learned potentials made this structure. NEP89 quenched the two films, and PET-MAD relaxed them, and then, with every mass set to 25 u, melted the middle of the stack at 5000 K, held it at 3200 K for 4.5 ps, cooled it to 1400 K in 9 ps and then to 100 K, and relaxed it. r²SCAN at 500 eV (PAW, Γ point, dipole correction) then relaxed it for up to 12 steps, towards 0.12 eV/Å. Atoms tagged 0 stayed where the potentials put them, and those tagged 2 moved as one body. The undoped stacks' and crystalline oxides' values were calculated beforehand in the DFT code, with the same PAW files. A threshold shift is the vacuum step of a blank, which is the same stack with a layer of HfO₂, less this stack's.", "check_against_measurements": "This method missed its check: for six elements, differences between mean shifts were 0.32 V off, where 0.25 was allowed and predicting no change gives 0.44. That supports a large change's direction, and not its size. The other quantities are unchecked. No measured shift was compared for Li.", "limits": "There is no silicon channel, gate metal or fixed charge, and the layer was put at the interface by hand. The potentials have no explicit long-range electrostatics. PET-MAD's energies favour large dipoles more than r²SCAN's do, so it probably exaggerates differences between layers. The slab's free faces can set its gap. The melt's height is fixed by an assumed volume for each oxide, which the added thickness mostly repeats.", "note": "This is one small glass. Its step scatters from glass to glass by 0.6 to 1.2 V, depending on the layer, so only the mean of many is a prediction. A state's shares are as the DFT code divides it among the atoms, and another division would give other shares.", "zero_of_the_shifts": "The blank only adds HfO₂ to HfO₂, which should shift nothing, yet its vacuum step lies 0.26 ± 0.05 V from that of the stack with no layer, for an unknown cause. So the zero of these shifts is unsure by about that much, and those from the blank were mostly more negative than the measured ones.", "threshold_shift_of_all_cells_V": {"mean": -0.738, "standard_error": 0.068, "cells": 127, "mean_from_the_stack_with_no_layer": -0.471}, "r2SCAN": {"vacuum_step_hafnia_less_silica_eV": -0.785, "slab_gap_eV": 4.129, "highest_filled_state_shares": {"O": 0.88, "Si": 0.01, "Hf": 0.01, "Li": 0.01, "La": 0.09}, "lowest_empty_state_shares": {"O": 0.32, "Si": 0.05, "Hf": 0.05, "Li": 0.01, "La": 0.57}, "threshold_shift_V": -1.006, "largest_force_left_eV_per_angstrom": 0.151, "dopants": {"La": {"effective_coordination_number": 5.13, "oxygen_bond_angstrom": 2.41, "share_of_its_oxygens_on_Si": 0.38, "share_of_its_oxygens_on_Hf": 0.69}, "Li": {"effective_coordination_number": 3.75, "oxygen_bond_angstrom": 1.947, "share_of_its_oxygens_on_Si": 0.38, "share_of_its_oxygens_on_Hf": 0.75}}, "Si_O_Si_bridges": 43, "oxygens_on_one_Si": 10, "O_O_bonds": 0}, "structure_from_the_learned_potentials": {"cell_angstrom": [10.5, 10.5, 29.0], "elements": "O O Si O Si O Si O O O O Si O Si O O Si O O O O O O Si O O O O Si O O O Si Si Si O O Si O O Si O Si O O Si Si O O Si O Si Si O Si Si O O O O O O O O O O O Si O O Si Si Hf O O Hf O Hf Hf O O O O O O Hf O Hf O O O O O Hf Hf O Hf Hf O O Hf Hf O O Hf Hf Hf O O Hf O Hf O O O O O O Hf Hf O O O Hf O Hf O O O O O O O O O O O O Hf O O O Hf Hf Li O O La La O La La Li O O La O O O O La O", "tags": "111000110001001010101111110011110111101001001100010100001011100110110101222222112212222211212222122111211211212111222212121211211121111121121121111111111111111111", "positions_angstrom": [[7.569, 3.002, 10.334], [2.285, 3.424, 9.279], [0.657, 5.783, 10.897], [10.055, 2.446, 9.025], [4.059, 4.326, 6.075], [10.076, 6.903, 7.866], [3.356, 6.299, 11.469], [6.556, 4.378, 13.134], [9.13, 8.247, 5.988], [6.52, 6.773, 7.83], [8.006, 0.011, 5.92], [4.303, 8.84, 10.471], [5.602, 4.932, 6.009], [1.937, 6.441, 5.767], [1.095, 6.928, 9.79], [5.473, 0.71, 6.657], [6.191, 5.552, 12.112], [7.048, 4.171, 8.062], [9.232, 8.689, 12.052], [9.766, 10.467, 7.773], [8.788, 0.71, 10.354], [5.365, 7.964, 9.658], [3.348, 9.787, 9.568], [3.06, 0.892, 9.589], [4.986, 3.406, 9.424], [7.336, 6.738, 12.348], [3.003, 5.303, 5.229], [2.064, 6.485, 7.392], [9.551, 9.217, 13.573], [8.32, 10.153, 14.076], [4.073, 1.375, 10.831], [4.642, 6.015, 12.443], [3.913, 1.186, 6.501], [8.532, 7.395, 11.428], [6.523, 3.922, 9.576], [3.296, 7.884, 11.279], [1.873, 5.856, 12.007], [9.46, 9.825, 6.283], [6.391, 5.248, 10.524], [7.665, 1.368, 8.114], [1.809, 9.397, 6.024], [8.015, 7.74, 9.925], [6.841, 5.403, 7.006], [6.835, 9.361, 8.033], [9.682, 6.189, 11.494], [0.908, 2.816, 9.826], [6.793, 7.977, 8.888], [0.389, 10.054, 5.499], [3.007, 0.001, 5.792], [5.103, 0.705, 11.948], [3.948, 2.685, 5.782], [3.637, 4.243, 9.108], [1.074, 7.456, 8.227], [0.328, 6.162, 5.462], [9.141, 1.09, 8.789], [9.542, 6.713, 6.34], [7.624, 10.139, 16.557], [3.537, 4.511, 7.555], [5.196, 9.653, 11.514], [0.599, 4.842, 15.64], [0.426, 4.168, 10.668], [3.166, 1.264, 7.947], [1.465, 8.93, 7.587], [1.118, 2.21, 15.744], [3.594, 5.534, 10.065], [2.218, 7.992, 5.262], [0.359, 10.158, 13.816], [8.029, 1.804, 11.344], [8.254, 5.712, 6.226], [1.56, 1.319, 10.159], [6.946, 0.243, 7.163], [1.027, 3.595, 16.611], [9.774, 8.828, 23.334], [2.77, 2.33, 21.765], [8.019, 4.734, 23.761], [8.022, 0.92, 22.246], [9.768, 2.333, 21.762], [4.521, 0.92, 22.249], [4.323, 5.158, 17.918], [2.931, 6.693, 17.809], [2.77, 7.578, 21.749], [1.022, 9.972, 23.766], [8.034, 1.116, 20.179], [8.025, 9.977, 23.766], [9.772, 5.051, 21.946], [6.272, 8.829, 23.338], [6.27, 10.305, 21.956], [1.023, 6.166, 22.229], [5.976, 6.52, 17.874], [2.714, 1.317, 18.04], [4.518, 9.976, 23.771], [2.654, 8.199, 14.816], [9.777, 7.579, 21.746], [2.772, 3.584, 23.347], [6.271, 3.587, 23.342], [8.02, 2.291, 23.718], [2.661, 2.632, 19.635], [9.77, 3.585, 23.344], [9.773, 10.305, 21.95], [4.558, 4.938, 15.923], [4.528, 0.287, 18.023], [5.945, 3.393, 15.725], [4.523, 2.289, 23.722], [4.924, 1.694, 16.097], [6.351, 7.558, 19.563], [1.022, 0.919, 22.244], [9.813, 2.42, 19.594], [7.709, 4.559, 15.582], [1.022, 7.53, 23.704], [9.81, 7.416, 19.645], [1.022, 4.728, 23.762], [1.233, 10.399, 18.393], [6.19, 8.71, 14.6], [4.489, 1.307, 20.059], [6.272, 5.052, 21.941], [8.024, 7.536, 23.7], [6.267, 2.331, 21.762], [2.774, 5.049, 21.948], [2.666, 7.639, 19.586], [8.022, 6.169, 22.227], [1.096, 6.363, 20.122], [4.523, 4.733, 23.762], [8.0, 6.309, 20.057], [2.771, 8.827, 23.336], [0.779, 8.772, 19.442], [7.769, 10.411, 18.538], [1.017, 2.286, 23.719], [4.486, 6.679, 20.041], [3.113, 9.42, 18.79], [6.319, 1.317, 18.241], [6.274, 7.582, 21.748], [5.866, 9.367, 18.874], [1.047, 1.096, 20.102], [6.614, 1.255, 11.908], [8.262, 8.661, 19.301], [4.66, 0.714, 13.512], [4.525, 7.535, 23.7], [9.58, 7.888, 14.56], [6.177, 2.7, 19.634], [2.772, 10.303, 21.953], [2.309, 3.971, 17.658], [0.939, 3.582, 19.959], [4.522, 6.168, 22.227], [6.145, 0.192, 15.068], [7.911, 8.605, 15.289], [8.084, 3.533, 19.509], [6.072, 3.805, 17.709], [4.679, 7.455, 15.446], [9.48, 1.025, 15.598], [0.93, 9.759, 16.543], [8.238, 5.033, 17.718], [8.813, 4.381, 13.64], [1.022, 5.015, 18.814], [9.717, 0.766, 18.188], [7.299, 1.971, 15.048], [0.884, 7.234, 15.914], [4.519, 9.767, 16.27], [4.344, 3.857, 19.544], [10.193, 3.406, 17.652], [9.999, 6.586, 17.863], [2.471, 0.024, 14.858], [8.95, 2.431, 12.506]]}, "structure_after_r2SCAN": {"cell_angstrom": [10.5, 10.5, 29.0], "elements": "O O Si O Si O Si O O O O Si O Si O O Si O O O O O O Si O O O O Si O O O Si Si Si O O Si O O Si O Si O O Si Si O O Si O Si Si O Si Si O O O O O O O O O O O Si O O Si Si Hf O O Hf O Hf Hf O O O O O O Hf O Hf O O O O O Hf Hf O Hf Hf O O Hf Hf O O Hf Hf Hf O O Hf O Hf O O O O O O Hf Hf O O O Hf O Hf O O O O O O O O O O O O Hf O O O Hf Hf Li O O La La O La La Li O O La O O O O La O", "tags": "111000110001001010101111110011110111101001001100010100001011100110110101222222112212222211212222122111211211212111222212121211211121111121121121111111111111111111", "positions_angstrom": [[7.558, 3.022, 10.339], [2.276, 3.414, 9.244], [0.689, 5.789, 10.884], [10.055, 2.446, 9.025], [4.059, 4.326, 6.075], [10.076, 6.903, 7.866], [3.357, 6.364, 11.436], [6.416, 4.386, 13.051], [9.13, 8.247, 5.988], [6.52, 6.773, 7.83], [8.006, 0.011, 5.92], [4.314, 8.855, 10.391], [5.602, 4.932, 6.009], [1.937, 6.441, 5.767], [1.104, 6.94, 9.783], [5.473, 0.71, 6.657], [6.19, 5.614, 12.061], [7.048, 4.171, 8.062], [9.355, 8.722, 11.789], [9.766, 10.467, 7.773], [8.767, 0.742, 10.361], [5.333, 7.915, 9.597], [3.315, 9.777, 9.515], [3.041, 0.879, 9.551], [4.986, 3.453, 9.432], [7.386, 6.757, 12.319], [3.003, 5.303, 5.229], [2.064, 6.485, 7.392], [9.683, 9.381, 13.258], [8.449, 10.334, 13.679], [4.124, 1.411, 10.665], [4.668, 6.137, 12.372], [3.913, 1.186, 6.501], [8.575, 7.402, 11.365], [6.526, 3.948, 9.579], [3.294, 7.949, 11.244], [1.887, 5.91, 12.006], [9.46, 9.825, 6.283], [6.416, 5.302, 10.484], [7.665, 1.368, 8.114], [1.809, 9.397, 6.024], [8.022, 7.693, 9.873], [6.841, 5.403, 7.006], [6.835, 9.361, 8.033], [9.7, 6.175, 11.458], [0.914, 2.812, 9.827], [6.793, 7.977, 8.888], [0.389, 10.054, 5.499], [3.007, 0.001, 5.792], [5.106, 0.726, 11.796], [3.948, 2.685, 5.782], [3.623, 4.252, 9.11], [1.074, 7.456, 8.227], [0.328, 6.162, 5.462], [9.141, 1.09, 8.789], [9.542, 6.713, 6.34], [7.495, 10.386, 16.208], [3.537, 4.511, 7.555], [5.32, 9.711, 11.287], [0.367, 5.044, 15.232], [0.469, 4.172, 10.677], [3.166, 1.264, 7.947], [1.465, 8.93, 7.587], [0.97, 2.469, 15.316], [3.55, 5.554, 10.049], [2.218, 7.992, 5.262], [0.509, 10.279, 13.429], [8.034, 1.845, 11.374], [8.254, 5.712, 6.226], [1.559, 1.316, 10.16], [6.946, 0.243, 7.163], [0.815, 3.812, 16.227], [9.538, 9.084, 23.007], [2.534, 2.587, 21.438], [7.783, 4.991, 23.433], [7.787, 1.176, 21.918], [9.532, 2.589, 21.435], [4.285, 1.176, 21.921], [4.12, 5.312, 17.466], [2.727, 6.875, 17.504], [2.535, 7.834, 21.422], [0.786, 10.228, 23.439], [7.746, 1.345, 19.817], [7.789, 10.233, 23.439], [9.536, 5.307, 21.619], [6.037, 9.085, 23.011], [6.035, 10.561, 21.629], [0.788, 6.422, 21.901], [5.733, 6.779, 17.553], [2.499, 1.508, 17.749], [4.283, 10.232, 23.444], [2.63, 8.514, 14.721], [9.541, 7.835, 21.419], [2.537, 3.84, 23.02], [6.036, 3.843, 23.015], [7.784, 2.547, 23.39], [2.415, 2.886, 19.301], [9.534, 3.841, 23.017], [9.538, 10.561, 21.623], [4.43, 5.328, 15.504], [4.268, 0.394, 18.012], [5.854, 3.829, 15.122], [4.288, 2.545, 23.395], [4.678, 2.282, 15.201], [6.14, 7.74, 19.26], [0.786, 1.176, 21.917], [9.582, 2.652, 19.239], [7.64, 5.069, 15.226], [0.786, 7.786, 23.377], [9.589, 7.625, 19.31], [0.786, 4.985, 23.435], [0.98, 10.612, 18.118], [6.043, 9.173, 14.297], [4.274, 1.539, 19.774], [6.036, 5.308, 21.613], [7.789, 7.792, 23.372], [6.031, 2.587, 21.434], [2.538, 5.305, 21.621], [2.441, 7.766, 19.288], [7.787, 6.425, 21.899], [0.871, 6.56, 19.819], [4.288, 4.989, 23.435], [7.776, 6.539, 19.749], [2.536, 9.083, 23.009], [0.54, 8.969, 19.123], [7.547, 10.622, 18.174], [0.782, 2.542, 23.392], [4.274, 6.9, 19.758], [2.855, 9.565, 18.548], [6.02, 1.511, 17.802], [6.038, 7.838, 21.42], [5.683, 9.596, 18.732], [0.819, 1.354, 19.79], [6.596, 1.331, 11.958], [8.055, 8.79, 18.722], [4.444, 0.7, 13.247], [4.29, 7.791, 23.372], [9.596, 8.086, 14.281], [5.974, 2.921, 19.203], [2.536, 10.559, 21.626], [2.095, 4.2, 17.242], [0.699, 3.835, 19.556], [4.287, 6.424, 21.9], [5.94, 0.634, 14.89], [7.798, 8.942, 14.808], [7.859, 3.75, 19.148], [5.873, 4.053, 17.296], [4.663, 7.863, 15.28], [9.372, 1.205, 15.266], [0.724, 10.028, 16.263], [8.008, 5.299, 17.401], [8.986, 4.576, 13.555], [0.763, 5.304, 18.404], [9.503, 0.969, 17.915], [7.273, 2.299, 14.947], [0.833, 7.526, 15.684], [4.436, 10.296, 16.101], [4.123, 4.041, 19.141], [9.98, 3.569, 17.236], [9.901, 6.692, 17.601], [2.414, 0.438, 14.638], [8.977, 2.505, 12.497]]}, "run_times": ["melt and quench of 2 cells with the learned potential PET-MAD, 64 runs (162 atoms): 2,010 to 5,324 s each on 4 vCPUs (AMD EPYC, Intel Xeon).", "r²SCAN relaxation, 127 runs (162 atoms): 122 to 1,111 s each on 16 vCPUs (AMD EPYC, Intel Xeon).", "HSE06 single point, 4 runs (162 atoms): 418 to 564 s each on 16 vCPUs (AMD EPYC)."]}